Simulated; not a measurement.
{"formula": "YTaO4", "space_group": "C2/c", "property": "point defect", "of": {"defect": "W on Ta's site"}, "method": {"name": "r²SCAN supercell at one k-point, searched from several starting structures in PBEsol, relaxed in VASP, given its energies by single points in our DFT code, corrected for its size, and set against HSE06's band edges", "program": "VASP 6.6.1 for the supercells' structures, with our DFT code for their energies, our DFT code for the band edges and the permittivity, and pydefect 0.10.1 for the correction", "known_error": "Twenty donors' levels were 0.15 eV from measured ones on average, but the seven deeper than 0.1 eV were 0.4 off and the worst 1.4; formation energies were 0.5 eV off for Schottky and Frenkel pairs, nearly all in halides, and a like calculation of neutral oxygen vacancies was 0.8 eV off. All those tests but the oxygen vacancies' had VASP's energies for the supercells, and not our DFT code's. The cells weren't relaxed again in our DFT code, which would usually change the energies only slightly. A capture's relaxation and emission peak are more sensitive to that."}, "notes": ["Charges from +1 to −3 were calculated, in a supercell of 60 atoms whose images lie 9.8 Å apart. There, at one mean-value k-point, away from Γ, VASP relaxed 17 defect structures with PBEsol, and then, with r²SCAN, the best at each charge that the defect held. A relaxation stops, often at its first step in the second functional, once it is predicted to gain under 4 meV more in the first or 8 meV in the second, and that gain is counted. One that runs out of steps may have up to 50 meV left. The size correction (after Kumagai and Oba) uses a static permittivity of 13 to 29 by axis.", "The remaining notes are on the crystal's structure and ground state.", "In a wide-gap oxide of Ti, V, Nb, Ta, Mo or W, the gap in r²SCAN is typically 0 to 15% below the measured edge of absorption, by our tests."], "caution": "Some of these results are doubtful; see the notes after them.", "values": {"host_band_gap_eV": 5.71, "stable_charges": [1, 0, -1, -3], "further_charges_may_be_stable": true, "transition_levels": [{"charges": "+1/0", "above_valence_band_eV": 4.02, "below_conduction_band_eV": 1.7}, {"charges": "0/-1", "above_valence_band_eV": 4.72, "below_conduction_band_eV": 0.99}, {"charges": "-1/-3", "above_valence_band_eV": 5.47, "below_conduction_band_eV": 0.24}], "formation_energy_with_fermi_level_at_valence_band_top_eV": {"+1": -3.58, "0": 0.44, "-1": 5.17, "-2": 10.69, "-3": null}, "formation_energy_with_fermi_level_in_mid_gap_eV": -0.72, "growth_for_these_energies": {"favours_the_defect": "most", "chemical_potentials_from_elements_at_0_K_eV": {"W": 0.0, "Ta": -3.26}, "in_equilibrium_with": ["solid WO₂ from the Materials Project", "solid Y₂WO₆ from the Materials Project"]}, "unpaired_electrons": {"+1": 0, "0": 1, "-1": 2, "-3": 0}, "capture_of_a_carrier": {"charge_before": 0, "captures": "hole", "zero_phonon_line_eV": 4.02, "relaxation_energy_eV": 0.96, "mean_phonon_energy_meV": 84, "huang_rhys_factor": 11.4, "classical_barrier_to_nonradiative_capture_eV": 2.45, "emission_peak_if_radiative_eV": 3.06, "emission_width_at_300_K_eV": 0.69}}, "structure": {"cell": {"a": 6.99, "b": 10.966, "c": 5.06, "beta": 130.65}, "sites": [["Y", "4e", 0, 0.1314, 0.25], ["Ta", "4e", 0, 0.6018, 0.25], ["O", "8f", 0.1575, 0.2903, 0.6607], ["O", "8f", 0.2426, 0.4686, 0.2118]], "relaxed_in": "r²SCAN", "starting_structure": "a calculated one from the Materials Project"}, "ground_state": {"method": "r²SCAN", "program": "our DFT code", "energy_above_hull_meV_per_atom": 0, "magnetic_order": "none"}, "notes_on_the_results": {"notes": ["Aligned by the mean electrostatic potential, HSE06's valence-band top lies 0.72 eV below r²SCAN's, and its conduction-band bottom 0.36 eV above r²SCAN's, whose gap is 4.63 eV with the supercell's settings. These values leave out spin–orbit coupling, which hardly changes the ground state's gap. Unless it is said below, a deep level stays put while those edges move, so its depth changes by that edge's shift.", "The formation energies and levels are from single points in our DFT code with r²SCAN, at the same k-point, on the structures that VASP relaxed: the perfect cell's and the defect's at charges of +1, 0, −1, −2 and −3. The elements' energies are our DFT code's too, as the chemical potentials are. The structures, the spins, the orbitals that decide which states count and the relaxation that follows a capture are VASP's. So are r²SCAN's own gap and band edges above, and the energy by which the perfect crystal traps a carrier, which therefore compares only roughly with the energies here.", "The level (−1/−3) takes more than one electron at once, but there the charge −2 lies 0.06 eV higher, so near that a negative U isn't shown.", "At a charge of +1, it has 4 O at 1.79 to 1.87 Å, where Ta had 4 O at 1.86 to 1.94 Å. At a charge of 0, with one unpaired electron and 83% of the atoms' spin on one W, it has 4 O at 1.86 to 1.92 Å, where Ta had 4 O at 1.86 to 1.94 Å. At a charge of −1, with two unpaired electrons and 83% of the atoms' spin on one W, it has 6 O at 1.94 to 2.33 Å, where Ta had 6 O at 1.86 to 2.34 Å. At a charge of −3, it has 5 O at 1.93 to 2.25 Å, where Ta had 5 O at 1.86 to 2.34 Å, and lies 0.4 Å off the site.", "At a charge of 0 the defect can capture a hole from the valence-band top, which frees 4.02 eV. The atoms then move, by 1.5 amu^½ Å in mass-weighted distance, and give 0.96 eV to phonons, so the emission peaks at 3.06 eV. Of that relaxation, 0.38 eV is the correction for the cell's size, mostly for the ions' polarisation beyond it. The motion and its forces are only those within the cell. By the forces that set off that motion, the phonons' mean energy is 84 meV, and so the Huang–Rhys factor is 11. That makes the band 0.67 eV wide at half its height in the cold, and 0.69 eV at 300 K. The two states' parabolas cross 2.5 eV up, which is the classical barrier to capture without light. Any error in HSE06's gap passes into these energies. Stiff modes rule the phonons' mean energy, so the Huang–Rhys factor is a lower bound. The hole is taken from its band's edge, though by this method it first traps itself in this crystal, by 0.46 eV, which would lower the zero-phonon line by as much. In our tests in GaN, this method's emission peaks were 0.15 to 0.9 eV too low.", "Where W has a partly filled d or f shell, its levels are less sure, since r²SCAN misplaces such a shell. That near the conduction-band bottom, and at so high a charge, (−1/−3) may not lie in the gap at all, given the error of the correction for the cell's size.", "O₂ is taken as no richer than at 1000 K and 1 bar, and all else is at 0 K. With the Fermi level less than 3.58 eV above the valence-band top, or near enough to the conduction-band bottom, its energy may be below zero, and if so it would form until it had pushed the Fermi level back.", "The level (−1/−3) lies inside r²SCAN's own conduction band, and would leave the gap if it moved with that edge to HSE06's. By this method, the last electron at a charge of −3 is bound hardly more deeply, if at all, than one that traps itself in the perfect crystal, which gains 0.62 eV with its self-interaction avoided. So it may belong or pass to the host, and that charge may not be stable. Each charge's spin was chosen in PBEsol, at a k-point that splits degenerate levels, so a higher one may be the true one. Only the nearest neighbours are listed, so longer bonds may be left out. In such a compound of Ta, HSE06's gap may be too wide as well as too narrow, and the levels' depths err with it. The edges' error also passes into the formation energies of charged states, and of those with a shallow or localised carrier.", "Another form of this crystal is 4 meV per atom lower, so this one may be unstable to a distortion that this supercell can't hold.", "At one or more charges, the potentials at the distant atoms, on which the correction for the supercell's size is aligned, disagree among themselves. So that correction is unusually uncertain there, and the values that it's likeliest to spoil aren't given."]}, "run_times": {"this_property": ["Our DFT code, r²SCAN single point, 7 runs: from 6 s (60 atoms, 1 k-point) to 40 s (60 atoms, 1 k-point, spin-polarised, charged cell) on 4 vCPUs, summing to 2.6 min.", "Our DFT code, HSE06 single point with band energies (12 atoms, 45 k-points, bands at 4 k-points): 39 s on 16 vCPUs (AMD EPYC).", "Our DFT code, r²SCAN single point with band energies (12 atoms, 147 k-points, bands at 4 k-points): 11 s on 4 vCPUs (AMD EPYC).", "Our DFT code, r²SCAN DFPT Γ-point phonons, permittivity and Born charges with their ground state (12 atoms, 75 k-points, further k-points of its own for the field's response): 18 s on 16 vCPUs (AMD EPYC).", "pydefect, finite-size charge corrections, 21 runs: 2 to 3 s each on 4 vCPUs (AMD EPYC), summing to 54 s.", "Its runs, timed or not, include those on the perfect crystal, and any on an element, but not those behind its hull of competing phases."]}}